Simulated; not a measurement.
{"formula": "Rb2ThF6", "space_group": "P-62m", "property": "point defect", "of": {"defect": "Nb on Th's site"}, "method": {"name": "r²SCAN supercell at one k-point, searched from several starting structures in PBEsol, corrected for its size, and set against HSE06's band edges", "program": "VASP 6.6.1, with our DFT code for the band edges and the permittivity, and pydefect 0.10.1 for the correction"}, "notes": ["Charges from +2 to −3 were calculated, in a supercell of 54 atoms whose images lie 10.3 Å apart. There, at one mean-value k-point, away from Γ, VASP relaxed 25 defect structures with PBEsol, and then, with r²SCAN, the best at each charge that the defect held. A relaxation stops, often at its first step in the second functional, once it is predicted to gain under 4 meV more in the first or 8 meV in the second, and that gain is counted. One that runs out of steps may have up to 50 meV left. The size correction (after Kumagai and Oba) uses a static permittivity of 5.9 to 11.5 by axis.", "The band edges are HSE06's, by our DFT code, 8.7 eV apart. Aligned by the mean electrostatic potential, HSE06's valence-band top lies 1.05 eV below r²SCAN's, and its conduction-band bottom 0.54 eV above r²SCAN's, whose gap is 7.13 eV with the supercell's settings. These values leave out spin–orbit coupling, which narrows the ground state's gap by 0.04 eV. Unless it is said below, a deep level stays put while those edges move, so its depth changes by that edge's shift.", "Each charge's spin was chosen at a k-point that splits degenerate levels, and in PBEsol unless another came close there, so a higher one may be the true one. Only the nearest neighbours are listed, so longer bonds may be left out.", "The remaining notes are on the crystal's structure and ground state.", "The gap of a halide in r²SCAN is typically 25 to 35% too narrow, by our tests."], "caution": "Some of these results are doubtful; see the notes after them.", "structure": {"cell": {"a": 6.854, "c": 3.837}, "sites": [["Rb", "2c", "1/3", "2/3", 0], ["Th", "1b", 0, 0, 0.5], ["F", "3f", 0.2201, 0, 0], ["F", "3g", 0.6657, 0, 0.5]], "relaxed_in": "r²SCAN", "starting_structure": "a measured one from the Crystallography Open Database"}, "values": {"stable_charges": null, "transition_levels": null}, "ground_state": {"method": "r²SCAN", "program": "our DFT code", "energy_above_hull_meV_per_atom": 0, "magnetic_order": "none"}, "notes_on_the_results": {"notes": ["The defect's levels aren't settled, since at a charge of −3 a run didn't finish or didn't settle.", "The study goes on without counting those runs of the defect, so none of the numbers below is settled. As the Fermi level rises through the gap, the defect's charge goes from +1 to 0, then −1, then −2. (+1/0) lies 5.08 eV above the valence-band top and 3.64 eV below the conduction-band bottom. (0/−1) lies 6.60 eV above the valence-band top and 2.13 eV below the conduction-band bottom. (−1/−2) lies 8.24 eV above the valence-band top and 0.49 eV below the conduction-band bottom. A missing state could only deepen the donor level.", "At a charge of +1, it has 9 F at 2.00 to 2.18 Å, where Th had 9 F at 2.29 to 2.44 Å. At a charge of 0, with one unpaired electron and 96% of the atoms' spin on one Nb, it has 8 F at 2.04 to 2.18 Å, where Th had 9 F at 2.29 to 2.44 Å (of which 1 F is now 4.53 Å away), and lies 0.3 Å off the site, and one F atom has moved 1.9 Å away from the defect's site. At a charge of −1, with two unpaired electrons and 95% of the atoms' spin on one Nb, it has 7 F at 2.10 to 2.26 Å, where Th had 9 F at 2.29 to 2.44 Å (of which 2 F are now 3.46 to 4.57 Å away), and lies 0.4 Å off the site, and one F atom has moved 1.9 Å away from the defect's site. At a charge of −2, with one unpaired electron and 92% of the atoms' spin on one Nb, it has 6 F at 2.16 to 2.29 Å, where Th had 9 F at 2.29 to 2.44 Å (of which 3 F are now 3.45 to 4.63 Å away), and lies 0.5 Å off the site, and one F atom has moved 1.9 Å away from the defect's site.", "Formation energy, not settled: 0.74 eV with the Fermi level in mid-gap (−3.62 eV at the valence-band top and −1.15 eV at the conduction-band bottom), under the conditions of growth that favour the defect most, with chemical potentials, counted from the elements at 0 K, of −0.32 eV for Nb and −5.84 eV for Th, in equilibrium with solid Rb₂NbF₆ from the Materials Project. Where the energy is below zero, the defect would form until it had moved the Fermi level.", "At a charge of 0 the defect can capture a hole from the valence-band top, which frees 5.08 eV. Its luminescence isn't settled, since its levels aren't, so these numbers are only for information. The atoms then rearrange, by 12.2 amu^½ Å in mass-weighted distance, and give 1.93 eV to phonons, so the emission peaks at 3.16 eV. Of that relaxation, 0.74 eV is the correction for the cell's size, mostly for the ions' polarisation beyond it. The motion and its forces are only those within the cell. An atom moves by 1.5 Å or more, so that distance is too long if a like site lies nearer. By the forces that set off that motion, the phonons' mean energy is 44 meV, and so the Huang–Rhys factor is 44. That makes the band 0.69 eV wide at half its height in the cold, and 0.83 eV at 300 K. The two states' parabolas cross 1.3 eV up, which is the classical barrier to capture without light. Any error in HSE06's gap passes into these energies.", "At a charge of −3 at least one starting structure didn't settle, or rearranged the whole cell, and is left out. Where Nb has a partly filled d or f shell, its levels are less sure, since r²SCAN misplaces such a shell. Much of the conduction-band bottom lies on Th, whose 5f levels r²SCAN misplaces, so the defect's levels are less sure than usual."], "on_the_method": {"known_error": "Twenty donors' levels were 0.15 eV from measured ones on average, but the seven deeper than 0.1 eV were 0.4 off and the worst 1.4; formation energies were 0.5 eV off for Schottky and Frenkel pairs, nearly all in halides, and a like calculation of neutral oxygen vacancies was 0.8 eV off."}}, "run_times": {"this_property": ["Our DFT code, r²SCAN single point (9 atoms, 96 k-points): 7 s on 4 vCPUs (AMD EPYC).", "Our DFT code, HSE06 single point with band energies (9 atoms, 45 k-points, bands at 3 k-points): 20 s on 16 vCPUs (AMD EPYC).", "Our DFT code, r²SCAN single point with band energies (9 atoms, 200 k-points, bands at 4 k-points): 10 s on 4 vCPUs (AMD EPYC).", "Our DFT code, r²SCAN DFPT Γ-point phonons, permittivity and Born charges with their ground state (9 atoms, 96 k-points, further k-points of its own for the field's response): 19 s on 16 vCPUs (AMD EPYC).", "pydefect, finite-size charge corrections, 23 runs: 1 to 3 s each on 4 vCPUs, summing to 48 s.", "Its runs, timed or not, include those on the perfect crystal, and any on an element, but not those behind its hull of competing phases."]}}